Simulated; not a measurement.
{"material": "GaN with B on 12.5% of the cation sites, stress-free", "wanted": "its permittivity, stiffness and piezoelectric constants", "series": ["Wurtzites with 6 B on cation sites, in a cell of 48 formula units, stress-free: the host changes", "GaN with n B on cation sites, in a cell of 48 formula units, stress-free: the number n changes"], "method": "Plane-wave PAW DFT in our DFT code, at 0 K, in a neutral periodic cell of 48 formula units, Ga42B6N48, with a smooth cutoff centred at 570 eV (510 in HSE06). Structures were searched with the learned potential PET-MAD, and relaxed on the forces of r²SCAN+rVV10. The cations are in one fixed quasi-random arrangement. The cell's a and c are relaxed, and it keeps its hexagonal shape. Values in r²SCAN, PBEsol, LDA and HSE06 are each relaxed again in that functional, on its own lattice. Gaps are between the last filled and the first empty level on four k-points that include Γ, after a search for lower electronic states. Optical permittivities and Born charges are by perturbation theory, on k-points that our DFT code refines. The ions' harmonic response, the stiffness and the Berry phases are by finite differences on a shifted 2×2×2 k-mesh, and in HSE06 on those four points.", "definitions": "Permittivities are relative and at fixed strain, stiffnesses are at fixed field, and piezoelectric constants are the proper ones. All are those of one domain, with no part from moving walls, hopping defects or a change of phase. Axis 3 is c, from a cation to the anion that it bonds along c, and the tensors are averaged about it. d33f = e33/C33 and e31f = e31 − e33·C13/C33 are a clamped film's, kt² = e33²/(e33² + ε₀·ε33·C33), and the sound speed is the longitudinal one at open circuit. The effective polar frequency is that at which one vibration with all the Born charges' strength would give the ions' part of the permittivity. The shifts are means along axis 3, for a field or a strain along it, and linearity is tested only there. Coordinations are Hoppe's effective ones.", "known_errors": ["Mean errors of r²SCAN+rVV10 against measurements at room temperature, with marks that were set beforehand: undoped wurtzites' stiffness, 5% on 15 values (mark 10%); undoped wurtzites' piezoelectric constants, 17% on 6 values (mark 20%); undoped wurtzites' static permittivity, 8% on 5 values (mark 15%); d33 in wurtzite alloys other than AlScN, 57% on 4 values (mark 30%), which misses; their gain in d33, 37% on 6 changes with doping (mark 50%); wurtzites' optical permittivity, 12% on 11 values (mark 10%) and 37% on 5 changes with doping (mark 50%), which misses.", "For GaN alone, the sizes were off by these amounts: static permittivity +0 to +1% (2 values); stiffness −2 to +5% (5 values); optical permittivity +1% (1 value).", "Most alloys' measured values are films' or resonators', and laboratories differ by up to about half, so that error may not all be the method's. Strained films, GaN's piezoelectric constants and hosts other than AlN, GaN and ZnO weren't checked against measurements.", "Against denser k-meshes, in three alloys, the semilocal permittivities, stiffnesses and e33 moved by 0.2% at most, and the shears' e by under 2%.", "In 8 polar cells VASP, along our DFT code's patterns of shifts, differed on average by 12.6% in the ions' part of ε33, 1.2% in e33 and 0.3% in C33.", "In 12 nitride alloys, the standard deviation between two or three quasi-random arrangements was 0 to 8% in e33, 1 to 12% in d33f and 0 to 5% in ε33."], "doubts": ["Some of these results are doubtful; see the notes after them."], "phases": {"wurtzite": {"static_permittivity_33": {"r²SCAN+rVV10": 11.44, "r²SCAN": 11.85, "PBEsol": 11.71, "LDA": 11.13, "HSE06": 10.96}, "static_permittivity_11": {"r²SCAN+rVV10": 9.95, "r²SCAN": 10.04, "PBEsol": 10.36, "LDA": 9.94, "HSE06": 9.62}, "optical_permittivity_33": {"r²SCAN+rVV10": 5.55, "r²SCAN": 5.54, "PBEsol": 6.01, "LDA": 5.82, "HSE06": 5.25}, "optical_permittivity_11": {"r²SCAN+rVV10": 5.36, "r²SCAN": 5.35, "PBEsol": 5.79, "LDA": 5.62, "HSE06": 5.09}, "e33_C_per_m2": {"r²SCAN+rVV10": 0.28, "r²SCAN": 0.04, "PBEsol": 0.43, "LDA": 0.54, "HSE06": 0.38}, "e31_C_per_m2": {"r²SCAN+rVV10": -0.3, "r²SCAN": -0.24, "PBEsol": -0.34, "LDA": -0.38, "HSE06": -0.3}, "e15_C_per_m2": {"r²SCAN+rVV10": -0.2, "r²SCAN": -0.17, "PBEsol": -0.21, "LDA": -0.25, "HSE06": -0.19}, "d33_pm_per_V": {"r²SCAN+rVV10": 1.1, "r²SCAN": 0.4, "PBEsol": 1.6, "LDA": 1.8, "HSE06": 1.3}, "d31_pm_per_V": {"r²SCAN+rVV10": -0.8, "r²SCAN": -0.5, "PBEsol": -1.0, "LDA": -1.1, "HSE06": -0.8}, "d15_pm_per_V": {"r²SCAN+rVV10": -1.9, "r²SCAN": -1.6, "PBEsol": -2.1, "LDA": -2.3, "HSE06": -1.8}, "d33f_pm_per_V": {"r²SCAN+rVV10": 0.69, "r²SCAN": 0.1, "PBEsol": 1.07, "LDA": 1.24, "HSE06": 0.9}, "e31f_C_per_m2": {"r²SCAN+rVV10": -0.38, "r²SCAN": -0.25, "PBEsol": -0.45, "LDA": -0.52, "HSE06": -0.4}, "thickness_coupling_kt2_percent": {"r²SCAN+rVV10": 0.2, "r²SCAN": 0.0, "PBEsol": 0.4, "LDA": 0.7, "HSE06": 0.3}, "C33_GPa": {"r²SCAN+rVV10": 414, "r²SCAN": 397, "PBEsol": 402, "LDA": 433, "HSE06": 417}, "C11_GPa": {"r²SCAN+rVV10": 391, "r²SCAN": 387, "PBEsol": 372, "LDA": 396, "HSE06": 394}, "C12_GPa": {"r²SCAN+rVV10": 141, "r²SCAN": 137, "PBEsol": 134, "LDA": 144, "HSE06": 139}, "C13_GPa": {"r²SCAN+rVV10": 108, "r²SCAN": 106, "PBEsol": 101, "LDA": 108, "HSE06": 107}, "C44_GPa": {"r²SCAN+rVV10": 107, "r²SCAN": 107, "PBEsol": 101, "LDA": 107, "HSE06": 110}, "sound_speed_along_c_km_per_s": {"r²SCAN+rVV10": 8.29, "r²SCAN": 8.14, "PBEsol": 8.2, "LDA": 8.4, "HSE06": 8.35}, "gap_eV": {"r²SCAN+rVV10": 2.69, "r²SCAN": 2.68, "PBEsol": 2.21, "LDA": 2.45, "HSE06": 3.58}, "lattice_constants_A": {"r²SCAN+rVV10": [3.099, 5.057], "r²SCAN": [3.105, 5.067], "PBEsol": [3.103, 5.065], "LDA": [3.075, 5.022], "HSE06": [3.105, 5.057]}, "what_explains_them_in_r²SCAN+rVV10": {"c_over_a": 1.632, "mean_u": 0.3767, "least_and_most_buckling_of_a_column_A": [0.54, 0.77], "volume_per_cation_site_A3": 21.03, "density_g_per_cm3": 6.03, "by_element": {"Ga": {"coordination": 4.0, "bond_A": 1.935, "bader_charge_e": 1.66, "born_charge_11_33_e": [2.62, 2.76], "shift_against_N_pm_per_MV_per_cm": 0.24, "shift_against_N_pm_per_percent_of_strain": 0.71}, "B": {"coordination": 3.8, "bond_A": 1.645, "bader_charge_e": 2.19, "born_charge_11_33_e": [2.35, 2.42], "shift_against_N_pm_per_MV_per_cm": 0.29, "shift_against_N_pm_per_percent_of_strain": -0.99}, "N": {"coordination": 3.6, "bond_A": 1.864, "bader_charge_e": -1.73, "born_charge_11_33_e": [-2.58, -2.72]}}, "largest_shear_stress_that_the_held_shape_leaves_GPa": 0.5, "effective_polar_frequency_11_33_per_cm": [567, 525], "ions'_part_of_the_permittivity_33": {"linear": 5.89, "between fields of ±1 MV/cm": 5.9}, "with_the_ions_clamped": {"e33_C_per_m2": -0.87, "C33_GPa": 502}, "ions'_part_of_e33_C_per_m2": {"linear": 1.15, "between strains of ±0.5%": 1.07}}}}, "changes": {"from": "GaN, stress-free", "the wurtzite phase's static permittivity along c": {"r²SCAN+rVV10": 0.9, "r²SCAN": 1.22, "PBEsol": 0.52, "LDA": 0.43, "HSE06": 0.68, "methods_agree_on_the_sign": "yes"}, "the wurtzite phase's e33, in C/m²": {"r²SCAN+rVV10": -0.51, "r²SCAN": -0.69, "PBEsol": -0.32, "LDA": -0.27, "HSE06": -0.39, "methods_agree_on_the_sign": "yes"}, "the wurtzite phase's d33 with its plane clamped, in pm/V": {"r²SCAN+rVV10": -1.27, "r²SCAN": -1.72, "PBEsol": -0.89, "LDA": -0.74, "HSE06": -1.02, "methods_agree_on_the_sign": "yes"}, "the wurtzite phase's thickness coupling kt², in %": {"r²SCAN+rVV10": -1.4, "r²SCAN": -1.4, "PBEsol": -1.1, "LDA": -1.0, "HSE06": -1.3, "methods_agree_on_the_sign": "yes"}, "the wurtzite phase's C33, in GPa": {"r²SCAN+rVV10": 10, "r²SCAN": -2, "PBEsol": 20, "LDA": 24, "HSE06": 16, "methods_agree_on_the_sign": "no"}}, "r²SCAN+rVV10_structure_of_the_wurtzite_phase": {"cell_A": [[9.297, 0.0, 0.0], [0.0, 10.735, 0.0], [0.0, 0.0, 10.114]], "fractional_positions": {"Ga": "0.0009 0.9976 0.0015; 0.1681 0.2507 0.0001; 0.9953 0.1735 0.2504; 0.1698 0.4180 0.2543; 0.0075 0.0004 0.5013; 0.1748 0.2489 0.5008; 0.9994 0.1663 0.7518; 0.1761 0.4236 0.7424; 0.9968 0.4968 0.0066; 0.1727 0.7466 0.9933; 0.9926 0.6626 0.2511; 0.1705 0.9153 0.2574; 0.0056 0.5009 0.4944; 0.1800 0.7443 0.5063; 0.0035 0.6640 0.7513; 0.1761 0.9108 0.7437; 0.3342 0.9989 0.9998; 0.4975 0.2570 0.9927; 0.3372 0.1614 0.2555; 0.5016 0.4254 0.2520; 0.4905 0.2563 0.5055; 0.3353 0.1697 0.7443; 0.3360 0.5010 0.9825; 0.5000 0.7449 0.9997; 0.3396 0.6597 0.2530; 0.5022 0.9104 0.2568; 0.4929 0.7436 0.4993; 0.4925 0.9109 0.7447; 0.6639 0.0008 0.0011; 0.8318 0.2558 0.0070; 0.6657 0.1772 0.2511; 0.6572 0.0038 0.5017; 0.8329 0.2558 0.4951; 0.6610 0.1751 0.7506; 0.8257 0.4173 0.7487; 0.6650 0.4999 0.0055; 0.8281 0.7465 0.0066; 0.8278 0.9130 0.2529; 0.6577 0.5009 0.4919; 0.8297 0.7492 0.4963; 0.6551 0.6580 0.7496; 0.8294 0.9143 0.7512", "B": "0.3350 0.9979 0.5023; 0.5000 0.4235 0.7426; 0.3389 0.5012 0.4991; 0.3404 0.6622 0.7451; 0.8342 0.4239 0.2554; 0.6713 0.6636 0.2534", "N": "0.9983 0.9990 0.1934; 0.1699 0.2491 0.1921; 0.0025 0.1701 0.4392; 0.1943 0.4262 0.4495; 0.0020 0.9946 0.6909; 0.1657 0.2524 0.6889; 0.9971 0.1671 0.9433; 0.1637 0.4173 0.9348; 0.9799 0.4880 0.2015; 0.1687 0.7458 0.1881; 0.0053 0.6727 0.4403; 0.1926 0.9221 0.4508; 0.9963 0.4983 0.6838; 0.1928 0.7321 0.6971; 0.9985 0.6653 0.9433; 0.1684 0.9157 0.9343; 0.3372 0.9947 0.1876; 0.4970 0.2576 0.1860; 0.3360 0.1420 0.4482; 0.4733 0.4271 0.4432; 0.3354 0.0028 0.6634; 0.4957 0.2787 0.6956; 0.3336 0.1649 0.9344; 0.5021 0.4203 0.9086; 0.3334 0.4999 0.1739; 0.5233 0.7342 0.1971; 0.3347 0.6391 0.4440; 0.4764 0.9215 0.4494; 0.3532 0.5096 0.6828; 0.4781 0.7365 0.6919; 0.3367 0.6656 0.9088; 0.4991 0.9132 0.9363; 0.6649 0.0054 0.1925; 0.8297 0.2799 0.1994; 0.6600 0.1738 0.4410; 0.8327 0.4222 0.4156; 0.6606 0.0025 0.6915; 0.8326 0.2502 0.6850; 0.6668 0.1691 0.9410; 0.8304 0.4189 0.9370; 0.6843 0.5112 0.2042; 0.8097 0.7379 0.1997; 0.6638 0.6686 0.4156; 0.8312 0.9205 0.4422; 0.6441 0.4884 0.6866; 0.8270 0.7443 0.6872; 0.6662 0.6638 0.9368; 0.8316 0.9140 0.9423"}}, "notes_on_the_results": {"doubts": ["The methods disagree widely on the wurtzite phase's d33 with its plane clamped, in pm/V: from 0.1 to 1.24."]}, "run_times": ["one phase's search with PET-MAD, and its r²SCAN+rVV10 relaxations in our DFT code (96 atoms): 212 s on 4 vCPUs (AMD EPYC).", "one phase's search with PET-MAD, and its r²SCAN+rVV10 relaxations in our DFT code (96 atoms): 181 s on 8 vCPUs (AMD EPYC).", "r²SCAN+rVV10 relaxations and responses to fields and strains, for 1 phase, in our DFT code (96 atoms): 110 s on one H200.", "the phases relaxed again in r²SCAN, in our DFT code, with steps from PET-MAD (96 atoms): 88 s on 4 vCPUs (AMD EPYC).", "r²SCAN relaxations and responses to fields and strains, for 1 phase, in our DFT code (96 atoms): 79 s on one H200.", "the phases relaxed again in PBEsol, in our DFT code, with steps from PET-MAD (96 atoms): 51 s on 4 vCPUs (AMD EPYC).", "PBEsol relaxations and responses to fields and strains, for 1 phase, in our DFT code (96 atoms): 73 s on one H200.", "the phases relaxed again in LDA, in our DFT code, with steps from PET-MAD (96 atoms): 64 s on 4 vCPUs (AMD EPYC).", "LDA relaxations and responses to fields and strains, for 1 phase, in our DFT code (96 atoms): 51 s on one H200.", "HSE06 relaxations and responses to fields and strains, for 1 phase, in our DFT code (96 atoms): 192 s on one H200."]}